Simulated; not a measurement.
{"formula": "SnGeO4", "space_group": "Cmmm", "property": "vacancy", "of": {"defect": "Sn vacancy", "charge": 0}, "method": {"name": "r²SCAN supercell, relaxed in a fixed cell", "program": "dft", "known_error": "In 25 pure metals the vacancy's energy was 0.3 eV from the measured one on average and up to 1.1 eV off, and five vacancies other than O's in compounds with a gap were 0.2 to 1.1 eV too low; no alloy or metallic compound was checked, and of magnetic compounds only two oxides, whose O vacancies were 0.3 and 0.9 eV too high."}, "notes": ["Those differ slightly, which adds to the error of any difference between the runs, and can by itself fail a check.", "It is in a supercell of 96 atoms that repeats every 11.0 Å.", "In the compound the chemical potential of Sn is at most its element's, and wherever it is lower, the vacancy costs less by as much.", "Only the neutral defect was calculated, though in a crystal with a gap a charged one may cost less.", "The values leave out spin–orbit coupling.", "The remaining notes are on the crystal's structure and ground state.", "The gap of an oxide of Zn, Cd, In or tetravalent Sn in r²SCAN is often half the real one."], "caution": "Some of these results are doubtful; see the notes after them.", "structure": {"cell": {"a": 6.428, "b": 6.545, "c": 3.043}, "sites": [["Sn", "2a", 0, 0, 0], ["Ge", "2c", 0.5, 0, 0.5], ["O", "4h", 0.2084, 0, 0.5], ["O", "4i", 0, 0.3166, 0]], "relaxed_in": "r²SCAN", "starting_structure": "a calculated one from the Open Quantum Materials Database"}, "values": {"formation_energy_with_its_atom_put_in_its_element_eV": 11.04, "element_as": "grey Sn (space group Fd-3m)", "change_of_net_moment_muB": 0.0}, "ground_state": {"method": "r²SCAN", "program": "dft", "energy_above_hull_meV_per_atom": 51, "magnetic_order": "none"}, "notes_on_the_results": {"notes": ["With no atom moved, it would take 13.91 eV in a run without spin, and perhaps far less with spin.", "Relaxing moves the nearest atoms: 6 O by between 0.92 Å inwards and 0.06 Å outwards. That counts only the distance from the site, and the whole move is up to 1.70 Å. The distances that shorten by 0.4 Å or more, to under 3.6 Å, are 2 O–O from 2.90 to 1.45 Å, 2 O–Sn from 3.68 to 3.14 Å, 2 Ge–O from 4.12 to 2.88 Å, 1 O–O from 3.04 to 2.41 Å, 1 O–O from 3.33 to 2.51 Å, 1 O–O from 4.14 to 2.96 Å and 1 more, which may include new bonds.", "The crystal's gap in r²SCAN is 1.83 eV, and the vacancy leaves 2.0 electrons in it, about 0.4 eV above the valence band. Further filled levels lie up to about 0.2 eV above the valence band.", "A learned potential (PET-OMat) gave DFT its first guess. It also pushed the atoms around this vacancy to look for other minima, and the lowest that it reached in that way led DFT to the form that counts. Such a search can miss a still lower one. Five further starting structures for DFT had a new bond or two between the vacancy's anions. Those gave no clearly lower form. Also relaxed: the same site from a starting structure with bonded anions, 1.26 eV higher (its largest move is O's 0.98 Å and its shortest new contact is O–O at 1.19 Å); the same site from its first guess, 1.31 eV higher (its largest move is Sn's 0.16 Å); the same site from a starting structure with bonded anions, 1.66 eV higher (its largest move is O's 0.95 Å and its shortest new contact is O–O at 1.25 Å); the same site from a starting structure with bonded anions, 5.89 eV higher."]}, "run_times": {"this_property": ["The learned potential PET-OMat, relaxations of a supercell with a vacancy (95 atoms, 1 defect position): 83 s on 16 vCPUs (AMD EPYC).", "r²SCAN relaxation in a fixed cell, 11 runs (8 k-points): from 25 s (95 atoms, 6 steps) to 3.1 min (95 atoms, 19 steps) on 16 vCPUs (AMD EPYC), summing to 18 min.", "r²SCAN single point, 18 runs (95 atoms): from 13 s (8 k-points) to 97 s (8 k-points, spin-polarised) on 16 vCPUs (AMD EPYC), summing to 16 min.", "r²SCAN single point, 2 runs (6 atoms): 4 s (128 k-points) and 8 s (256 k-points) on 4 vCPUs.", "r²SCAN single point, 3 runs (95 atoms, 8 k-points, spin-polarised): 2.1 to 3.0 min each on 16 vCPUs (AMD EPYC), summing to 8.0 min.", "Together these used 12 vCPU-hours.", "Its runs, timed or not, include those on the perfect crystal, but not any shared ones behind its element's energy."]}}